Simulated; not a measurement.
{"formula": "MnTiSnO6", "space_group": "P4_2nm", "property": "Bader charges", "method": {"name": "r²SCAN+U (U = 1.7 eV on Mn and 1.4 eV on Ti), with Bader's analysis of the density", "program": "our DFT code", "known_error": "In our tests on over 100 crystals, our DFT code's and VASP's mean charges of an element differed by 0.01 e in the median, and by about 0.3 e at most, in perchlorates, where our DFT code's match a calculation with all the electrons."}, "notes": ["A Bader charge is not an oxidation state: in a salt it's usually smaller, and in an alloy it also counts how the atoms share the space.", "Our own script averages the atoms' charges, and gives any maximum of the density on a bond between two like atoms of a non-metal or metalloid to those atoms.", "The values leave out spin–orbit coupling.", "The remaining notes are on the crystal's structure and ground state.", "In our tests on oxides, the gap in r²SCAN with a U missed measured ones by 0.5 eV on average, and was about as often too wide as too narrow.", "r²SCAN+U can choose the wrong magnetic order, or give one to a crystal that really has none."], "structure": {"cell": {"a": 4.589, "c": 9.057}, "sites": [["Mn", "2a", 0, 0, 0], ["Ti", "2a", 0, 0, 0.333], ["Sn", "2a", 0, 0, 0.6662], ["O", "4c", 0.1846, 0.1846, 0.1633], ["O", "4c", 0.1959, 0.1959, 0.8431], ["O", "4c", 0.2052, 0.2052, 0.4931]], "relaxed_in": "r²SCAN+U (U = 1.7 eV on Mn and 1.4 eV on Ti)", "starting_structure": "a calculated one from the Alexandria database"}, "values": {"mean_charges_e": {"Mn": 2.07, "Ti": 2.43, "Sn": 2.62, "O": -1.19}, "mean_basin_volumes_Å3": {"Mn": 6.7, "Ti": 6.8, "Sn": 9.7, "O": 12.0}}, "ground_state": {"method": "r²SCAN+U", "program": "our DFT code", "energy_above_hull_meV_per_atom": 44, "magnetic_order": "antiferromagnetic"}, "run_times": {"this_property": ["Our DFT code, r²SCAN+U single point with Bader charges (36 atoms, 100 k-points, spin-polarised): 44 s on 16 vCPUs (AMD EPYC)."]}}